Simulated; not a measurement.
{"formula": "FePd3O6", "space_group": "Cmmm", "property": "Bader charges", "method": {"name": "r²SCAN+U (U = 2.5 eV on Fe), with Bader's analysis of the density", "program": "our DFT code", "known_error": "In our tests on over 100 crystals, our DFT code's and VASP's mean charges of an element differed by 0.01 e in the median, and by about 0.3 e at most, in perchlorates, where our DFT code's match a calculation with all the electrons."}, "notes": ["Sites are numbered by element in the order of the structure's list, and are given only where an element's atoms differ by 0.05 e or more.", "A Bader charge is not an oxidation state: in a salt it's usually smaller, and in an alloy it also counts how the atoms share the space.", "Our own script averages the atoms' charges, and gives any maximum of the density on a bond between two like atoms of a non-metal or metalloid to those atoms.", "The remaining notes are on the crystal's structure and ground state.", "In our tests on oxides, the gap in r²SCAN with a U missed measured ones by 0.5 eV on average, and was about as often too wide as too narrow.", "r²SCAN+U can choose the wrong magnetic order, or give one to a crystal that really has none."], "structure": {"cell": {"a": 7.118, "b": 9.962, "c": 3.109}, "sites": [["Fe", "2a", 0, 0, 0], ["Pd", "2b", 0.5, 0, 0], ["Pd", "4f", 0.25, 0.25, 0.5], ["O", "4j", 0, 0.1511, 0.5], ["O", "8p", 0.2094, 0.3734, 0]], "relaxed_in": "r²SCAN+U (U = 2.5 eV on Fe)", "starting_structure": "a calculated one from the Alexandria database"}, "values": {"mean_charges_e": {"Fe": 1.54, "Pd": 1.32, "O": -0.91}, "charges_of_unlike_sites_e": {"Pd1": 1.01, "Pd2": 1.47, "O1": -0.99, "O2": -0.88}, "mean_basin_volumes_Å3": {"Fe": 9.8, "Pd": 12.7, "O": 10.4}}, "ground_state": {"method": "r²SCAN+U", "program": "our DFT code", "energy_above_hull_meV_per_atom": 23, "magnetic_order": "antiferromagnetic"}, "run_times": {"this_property": ["Our DFT code, r²SCAN+U single point with Bader charges (20 atoms, 180 k-points, spin-polarised): 20 s on 16 vCPUs (AMD EPYC)."]}}